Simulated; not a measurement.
{"formula": "Zr2MoRu", "space_group": "P4/mmm", "property": "plasma frequency and Fermi velocity", "method": {"name": "r²SCAN", "program": "The DFT code and BoltzTraP2 26.3.1", "known_error": "In our tests on 28 metals, its plasma frequencies missed the measured ones by 13% in the median and were mostly too high, most of all in the magnets Fe and FeSn, at 1.7 and 2.6 times the measured."}, "notes": ["BoltzTraP2 interpolated the bands from 660 irreducible k-points. The sums over the Fermi surface are at 300 K, without spin–orbit coupling. The plasma frequency is Drude's, unscreened. All electrons are taken to have one mean free path λ, which isn't calculated. Correlations that make electrons heavier are left out."], "values": {"plasma_frequency_eV": 6.48, "rms_fermi_velocity_1e5_m_per_s": 6.17, "resistivity_times_mean_free_path_1e-16_ohm_m2": 7.54, "lowest_plasma_frequency_eV": 6.13, "highest_plasma_frequency_eV": 6.65, "resistivity_times_mean_free_path_along_best_axis_1e-16_ohm_m2": 6.99, "resistivity_times_mean_free_path_along_worst_axis_1e-16_ohm_m2": 8.93}, "structure": {"cell": {"a": 3.281, "c": 6.663}, "sites": [["Zr", "2g", 0, 0, 0.2548], ["Mo", "1c", 0.5, 0.5, 0], ["Ru", "1d", 0.5, 0.5, 0.5]], "relaxed_in": "r²SCAN", "starting_structure": "a calculated one from the Alexandria database"}, "ground_state": {"method": "r²SCAN", "program": "dft", "energy_above_hull_meV_per_atom": 98, "magnetic_order": "none"}, "notes_on_the_results": {"notes": ["The plasma frequency is 6.65 eV in the ab plane and 6.13 along c, with a root mean square of 6.48. On their own k-mesh, these sums have 0.76 states per eV and atom at the Fermi level.", "The resistivity times λ is 6.99 × 10⁻¹⁶ Ω m² in the ab plane and 8.93 along c, with a harmonic mean of 7.54."]}, "run_times": {"this_property": ["r²SCAN single point with band energies, 5 runs (4 atoms, 576 k-points): from 8 s (bands at 108 k-points) to 13 s (bands at 320 k-points) on 4 vCPUs (AMD EPYC), summing to 55 s.", "BoltzTraP2, band interpolation and Boltzmann transport, 3 runs (4 atoms, 4 bands): from 9 s (108 irreducible k-points) to 10 s (660 irreducible k-points) on 4 vCPUs, summing to 29 s.", "Together these used 5.6 vCPU-minutes."]}}